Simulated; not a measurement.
{"property": "migration barrier, by several methods", "host": "ZnSe", "host_structure": "zinc-blende", "defect": "interstitial Cu", "charge": 1, "unpaired_electrons": 0, "definition": "The highest point of the lowest path that was found on which the guest can travel without end in at least one direction, counted from the defect's lowest form (a form is a relaxed local minimum), at a fixed charge and spin. As for diffusion in equilibrium, the path needn't pass through that form, though a guest that starts there has to get out of it first. The guest may take a host atom's site while that atom stays beside it (within 3.3 Å for the lowest form, unless the path has a lower one, and about 4.7 Å on the way, or 0.3 Å more in the larger cell). It leaves out the energy to form the defect, and any trapping at others. That path is r²SCAN's, for travel in all three dimensions. A rough first look in r²SCAN tried the charges +2, +1 and 0, and set aside +2, for which it had no lowest form that held its carriers. This one was taken as the lowest of the rest over part of the gap. It needn't be the stable one at a given Fermi level.", "in_every_method": "The structures are r²SCAN's, in fixed supercells on the host's r²SCAN lattice, and the other methods' values are at those. A method shares the doubts of those that it builds on. There is no zero-point, thermal or spin–orbit term, and the two functionals have no added dispersion term. The values are for supercells with no spin polarisation, and a state with opposite moments on two parts of the defect can be lower. A charged cell has a uniform background, and no correction, which would nearly cancel in a barrier.", "check_against_measurements": "Only the two functionals were set against measurements of anything like this defect. The search can miss a lower form or path, which no later method would mend, and a measured barrier can include trapping or be along a harder direction.", "methods": [{"method": "r²SCAN", "program": "dft", "how": "Plane-wave PAW DFT, on the host's r²SCAN lattice, with the supercell fixed and all atoms free. Forms were relaxed from many starts and joined by climbing-image elastic bands, in r²SCAN at 420 eV, in 64 sites with 2×2×2 k-points. The search then went on from its low forms and hops in 128 sites with one mean-value k-point. In all it took 39 relaxations and 8 bands in r²SCAN. r²SCAN's barrier is from single points on the deciding structures, at 520 eV with 2×2×2 k-points. Those runs were made earlier, and aren't among the times below.", "known_error": "It missed 10 loosely measured barriers of interstitials, most in nitrides, by 0.43 eV on average (at worst 1.15 too low).", "barrier_eV": 0.29}, {"method": "HSE06", "program": "dft", "how": "r²SCAN's value, plus the change from r²SCAN to HSE06 in self-consistent single points, in 64 sites at 520 eV with 2×2×2 k-points.", "known_error": "With its own structures it did about as well as r²SCAN on those.", "barrier_eV": 0.3}, {"method": "RPA+ on r²SCAN's orbitals", "program": "dft", "how": "r²SCAN's value, plus the change from r²SCAN to exact exchange with random-phase correlation and a local short-range correction, evaluated once on r²SCAN's orbitals. That is for the whole cell of 64 sites at 500 eV, without the cores' correlation, at the one k-point (½, ½, 0).", "known_error": "It wasn't checked on this sort of defect, and was no nearer than r²SCAN to other guests' measured barriers. Another k-point moved its change by up to 0.24 eV in a test with a small gap, and by 0.03 or less in four others.", "barrier_eV": 0.32, "each_run_with_its_scf": ["31.4 minutes on 32 vCPUs, with 26 GiB", "30.8 minutes on 32 vCPUs, with 26 GiB"]}, {"method": "RPA+ on HSE06's orbitals", "program": "dft", "how": "HSE06's value, plus the change from HSE06 to exact exchange with random-phase correlation and a local short-range correction, evaluated once on HSE06's orbitals. That is for the whole cell of 64 sites at 500 eV, without the cores' correlation, at the one k-point (½, ½, 0).", "known_error": "It wasn't checked on this sort of defect, and was no nearer than r²SCAN to other guests' measured barriers. Other k-points moved its change by up to 0.05 eV in five hops in Si and Ge.", "barrier_eV": 0.33, "each_run_with_its_scf": ["40.4 minutes on 32 vCPUs, with 33 GiB", "46.9 minutes on 32 vCPUs, with 33 GiB"]}, {"method": "CCSD(T) embedded in RPA+", "program": "dft", "how": "The value in RPA+ on HSE06's orbitals, plus the change when coupled cluster with singles, doubles and perturbative triples replaces it for a region around the defect, in the same cell and at the same k-point. It keeps about 8 to 11 virtual natural orbitals for each occupied one, with an MP2 correction for more. The rest of the crystal stays in RPA+.", "known_error": "It wasn't checked on this sort of defect, and was no nearer than r²SCAN to other guests' measured barriers. A larger region or more virtual orbitals moved it by up to 0.03 eV in five simple closed-shell hops.", "why_null": "It wasn't run, since a region of whole shells, with all the nearest neighbours of the atoms that change, would have over about 48 occupied orbitals, the limit that was set for these machines' memory.", "barrier_eV": null}], "structures": {"about": "r²SCAN's places in the smaller cell, in Å, of the atoms near the change, at the minimum and then at the saddle, where like atoms are paired by nearness. The saddle needn't lie beside the minimum, so the arrows needn't show a single hop, and an atom's periodic image may be nearer to the guest than the place that is shown.", "unit_cell_ang": [[5.666, 0.0, 0.0], [0.0, 5.666, 0.0], [0.0, 0.0, 5.666]], "supercell_ang": [[0.0, -11.332, 0.0], [-11.332, 0.0, 0.0], [0.0, 0.0, -11.332]], "atoms": ["Cu 0.00 0.00 0.00 → 1.41 -1.26 -1.42", "Se 1.43 1.44 -1.44 → 1.41 1.40 -1.41", "Se 1.43 -1.44 1.44 → 1.42 -1.41 1.40", "Se -1.44 1.43 1.44 → -1.43 1.41 1.43", "Se -1.44 -1.44 -1.43 → -1.40 -1.41 -1.42", "Zn 0.00 0.00 -2.89 → -0.11 0.09 -2.93", "Zn 2.89 0.00 0.00 → 2.93 0.08 0.10", "Zn 0.00 -2.89 0.00 → -0.05 -2.90 0.05", "Zn 2.84 -2.84 -2.84 → 2.88 -2.90 -2.88", "Se 1.42 -1.43 -4.25 → 1.41 -1.41 -4.23", "Se 4.25 -1.43 -1.42 → 4.23 -1.41 -1.41", "Zn 0.00 2.89 0.00 → -0.02 2.83 0.02", "Zn 0.00 0.00 2.90 → -0.02 0.01 2.84", "Zn -2.90 0.00 0.00 → -2.84 0.01 0.02", "Se 1.42 -4.26 -1.42 → 1.41 -4.25 -1.41"]}, "run_times": ["r²SCAN single point, in the DFT code, 2 runs (65 atoms): 36 s each on 16 vCPUs (AMD EPYC).", "HSE06 single point, in the DFT code, 2 runs (65 atoms): 204 to 234 s each on 16 vCPUs (AMD EPYC).", "RPA+ single point on r²SCAN's orbitals, in the DFT code, 2 runs (65 atoms): 1,846 to 1,885 s each on 32 vCPUs (AMD EPYC).", "RPA+ single point on HSE06's orbitals, in the DFT code, 2 runs (65 atoms): 2,424 to 2,815 s each on 32 vCPUs (AMD EPYC)."]}